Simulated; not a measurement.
{"material": "amorphous SiO₂/largely crystalline HfO₂ with an oxide layer of 50% C and 50% Gd", "family": "dipole layers between amorphous silica and largely crystalline hafnia", "design": {"dopant": "Gd", "codopant": "C", "share": 50}, "added_cations_1e14_per_cm2": {"C": 3.63, "Gd": 3.63}, "method": "Learned potentials made this structure. NEP89 quenched the two films, and PET-MAD relaxed them, and then, with every mass set to 25 u, melted the middle of the stack at 5000 K, held it at 3200 K for 4.5 ps, cooled it to 1400 K in 9 ps and then to 100 K, and relaxed it. r²SCAN in VASP at 420 eV (PAW, Γ point, dipole correction) then relaxed it for up to 12 steps, towards 0.12 eV/Å. Atoms tagged 0 stayed where the potentials put them, and those tagged 2 moved as one body. A threshold shift is the vacuum step of a blank, which is the same stack with a layer of HfO₂, less this stack's. The learned potential is poor for open 4f shells, so it melted Y in place of Gd, and only the DFT relaxation tells the two apart. There Gd is trivalent, with its 4f electrons held in the core, so their levels are left out of the gap. In trials with C alone, no chain of bonds joined the silica to the hafnia in 12 of 16 cells. The shift of such a cell is that of two separate faces with the oxide between them, and not of a bonded gate stack. About half of the carbon was free CO₂. Our DFT code has no PAW file of Eu, Gd or Yb with 4f in the core, so VASP calculated these cells. The undoped ones are our DFT code's.", "check_against_measurements": "This method missed its check: for six elements, differences between mean shifts were 0.32 V off, where 0.25 was allowed and predicting no change gives 0.44. That supports a large change's direction, and not its size. The other quantities are unchecked. No measured shift was compared for C. Measured with Gd alone, in other stacks: about −0.35 V from a cap of unknown dose, though +0.11 V without the gate's silicon overlayer (Caraveo-Frescas et al., Applied Physics Letters, 2012).", "limits": "There is no silicon channel, gate metal or fixed charge, and the layer was put at the interface by hand. The potentials have no explicit long-range electrostatics. PET-MAD's energies favour large dipoles more than r²SCAN's do, so it probably exaggerates differences between layers. The slab's free faces can set its gap. The melt's height is fixed by an assumed volume for each oxide, which the added thickness mostly repeats.", "note": "This is one small glass. Its step scatters from glass to glass by 0.6 to 1.2 V, depending on the layer, so only the mean of many is a prediction. A state's shares are of its weight inside VASP's PAW spheres, and another division would give other shares.", "zero_of_the_shifts": "The blank only adds HfO₂ to HfO₂, which should shift nothing, yet its vacuum step lies 0.26 ± 0.05 V from that of the stack with no layer, for an unknown cause. So the zero of these shifts is unsure by about that much, and those from the blank were mostly more negative than the measured ones.", "threshold_shift_of_all_cells_V": {"mean": -0.53, "standard_error": 0.09, "cells": 125, "mean_from_the_stack_with_no_layer": -0.276}, "r2SCAN": {"vacuum_step_hafnia_less_silica_eV": -0.863, "slab_gap_eV": 3.971, "highest_filled_state_shares": {"O": 0.95, "Si": 0.0, "Hf": 0.05, "Gd": 0.0, "C": 0.0}, "lowest_empty_state_shares": {"O": 0.18, "Si": 0.0, "Hf": 0.62, "Gd": 0.15, "C": 0.04}, "threshold_shift_V": -0.413, "largest_force_left_eV_per_angstrom": 0.117, "dopants": {"C": {"effective_coordination_number": 2.72, "oxygen_bond_angstrom": 1.258, "share_of_its_oxygens_on_Si": 0.0, "share_of_its_oxygens_on_Hf": 0.64}, "Gd": {"effective_coordination_number": 5.51, "oxygen_bond_angstrom": 2.287, "share_of_its_oxygens_on_Si": 0.2, "share_of_its_oxygens_on_Hf": 0.65}}, "Si_O_Si_bridges": 45, "oxygens_on_one_Si": 6, "O_O_bonds": 0}, "structure_from_the_learned_potentials": {"cell_angstrom": [10.5, 10.5, 30.0], "elements": "O O O O O O Si O Si Si Si O O O O O Si Si Si O O O O O O Si Si Si O O O Si O O O O Si O O O O Si O O O O Si Si O O Si Si O O Si O O O O O Si Si Si Si O O O Si O O O Si O O Hf O O Hf Hf Hf O O O Hf O O O O Hf O O O Hf O O Hf O O O O Hf O Hf O O Hf O O O O O O Hf Hf Hf O Hf Hf O O O Hf Hf O Hf O O O Hf O Hf O O O O O O O O Hf Hf O O Hf O Gd O Gd O O Gd O O O C C C O O Gd C O O O O O", "tags": "0100011001001011101011011001110111101000011011110111000011000001101010102222111211211221221221212221112212222111221111111222111212112121212222111111111111111111111111", "positions_angstrom": [[2.609, 7.785, 8.232], [5.564, 7.388, 11.055], [5.663, 5.964, 8.449], [4.306, 8.141, 6.284], [8.296, 1.01, 6.121], [7.962, 8.41, 11.81], [6.866, 1.313, 13.287], [8.242, 5.737, 7.444], [5.286, 4.387, 8.383], [0.378, 4.362, 11.92], [10.488, 8.053, 6.398], [6.395, 3.799, 7.374], [2.842, 1.15, 12.03], [2.153, 3.563, 5.664], [5.113, 3.866, 9.892], [1.302, 9.83, 9.332], [2.61, 2.611, 12.743], [8.825, 5.439, 5.958], [1.29, 8.23, 9.038], [3.838, 4.085, 7.721], [4.833, 1.083, 10.194], [2.496, 3.273, 9.698], [0.274, 1.742, 5.954], [7.302, 5.901, 12.261], [5.292, 0.986, 12.85], [6.728, 1.001, 6.451], [0.624, 3.317, 6.198], [4.606, 8.074, 12.172], [7.762, 6.842, 9.74], [9.568, 10.188, 10.606], [6.477, 1.127, 8.079], [5.772, 0.219, 9.199], [1.268, 5.65, 12.305], [6.954, 10.053, 10.08], [2.923, 2.572, 14.291], [6.797, 8.0, 7.468], [0.925, 3.308, 9.322], [1.538, 8.068, 5.88], [9.853, 0.628, 8.148], [2.889, 5.972, 6.209], [6.051, 10.086, 6.027], [2.22, 6.545, 11.369], [0.49, 1.858, 9.896], [4.785, 4.361, 5.304], [4.181, 9.488, 11.518], [0.156, 4.364, 10.299], [4.276, 0.563, 11.623], [0.073, 0.36, 9.54], [9.567, 6.902, 5.66], [9.579, 4.4, 12.812], [8.105, 9.904, 11.202], [7.15, 7.107, 11.217], [9.976, 4.324, 5.628], [4.895, 9.647, 8.349], [7.15, 6.618, 8.261], [6.222, 2.207, 5.467], [5.593, 6.312, 16.673], [1.267, 7.476, 10.455], [7.487, 4.775, 5.195], [0.604, 3.731, 7.752], [3.409, 4.463, 6.187], [5.507, 8.925, 7.03], [6.265, 3.812, 5.753], [3.625, 4.095, 10.504], [3.177, 7.344, 12.377], [0.049, 7.833, 8.05], [2.053, 9.868, 18.631], [2.859, 7.511, 6.649], [3.688, 3.621, 12.041], [9.984, 9.557, 6.049], [7.896, 0.488, 12.39], [9.77, 0.587, 6.541], [8.902, 3.674, 22.791], [1.909, 8.925, 22.798], [7.152, 10.339, 23.276], [3.652, 1.279, 24.805], [5.469, 3.343, 16.365], [4.413, 9.962, 17.603], [1.898, 3.906, 20.407], [5.404, 2.426, 24.379], [3.741, 9.986, 21.088], [4.869, 6.442, 20.327], [3.658, 8.97, 24.756], [7.389, 1.38, 19.724], [7.147, 8.004, 20.563], [1.905, 6.203, 22.988], [7.155, 6.53, 24.8], [8.509, 10.35, 18.904], [7.154, 5.088, 23.275], [1.905, 3.675, 22.794], [0.182, 4.888, 21.064], [5.407, 3.672, 22.792], [3.654, 10.338, 23.28], [5.655, 9.51, 16.239], [8.904, 8.923, 22.794], [6.951, 4.762, 16.854], [0.156, 6.529, 24.803], [5.403, 0.951, 22.991], [7.154, 1.28, 24.801], [5.875, 4.58, 18.635], [7.87, 4.578, 13.569], [7.813, 2.524, 17.454], [8.903, 2.426, 24.376], [3.656, 3.721, 24.75], [0.085, 10.117, 21.113], [1.906, 7.674, 24.38], [1.905, 0.953, 22.99], [0.154, 1.281, 24.803], [3.656, 6.528, 24.801], [8.451, 5.547, 18.138], [4.673, 8.481, 18.862], [3.516, 4.67, 21.263], [0.154, 10.34, 23.279], [3.655, 5.088, 23.275], [8.785, 9.119, 20.555], [8.667, 2.878, 19.943], [5.418, 4.418, 20.672], [9.504, 7.296, 17.602], [7.57, 5.788, 15.144], [1.993, 6.145, 18.629], [1.89, 1.965, 20.257], [5.405, 7.675, 24.376], [1.904, 2.426, 24.378], [0.154, 8.971, 24.754], [5.277, 8.301, 20.776], [5.647, 2.484, 20.075], [5.972, 0.734, 18.269], [8.904, 0.95, 22.988], [1.921, 0.074, 20.555], [5.403, 8.923, 22.792], [4.794, 2.698, 18.167], [7.255, 0.047, 21.162], [5.405, 6.2, 22.986], [3.4, 3.901, 18.856], [7.152, 8.972, 24.751], [6.84, 0.937, 14.849], [7.154, 3.723, 24.753], [3.728, 1.316, 17.09], [0.151, 3.722, 24.75], [0.154, 5.09, 23.276], [8.905, 7.675, 24.38], [8.905, 6.202, 22.989], [8.285, 8.388, 16.49], [8.939, 4.754, 20.07], [5.367, 8.174, 13.553], [7.69, 0.009, 16.778], [8.427, 3.582, 15.652], [4.621, 1.72, 15.092], [1.11, 3.006, 12.377], [6.92, 2.914, 13.159], [4.206, 6.263, 18.304], [1.071, 9.585, 14.145], [0.655, 4.378, 18.605], [0.548, 8.779, 17.367], [8.573, 2.52, 16.382], [2.16, 9.879, 14.342], [1.053, 5.475, 18.077], [2.723, 8.764, 16.866], [9.628, 7.618, 19.495], [6.456, 7.688, 15.243], [1.731, 9.096, 17.604], [0.47, 5.954, 17.028], [3.274, 10.163, 14.55], [9.289, 1.538, 16.102], [7.26, 5.065, 21.124], [3.173, 5.645, 10.413]]}, "structure_after_r2SCAN": {"cell_angstrom": [10.5, 10.5, 30.0], "elements": "O O O O O O Si O Si Si Si O O O O O Si Si Si O O O O O O Si Si Si O O O Si O O O O Si O O O O Si O O O O Si Si O O Si Si O O Si O O O O O Si Si Si Si O O O Si O O O Si O O Hf O O Hf Hf Hf O O O Hf O O O O Hf O O O Hf O O Hf O O O O Hf O Hf O O Hf O O O O O O Hf Hf Hf O Hf Hf O O O Hf Hf O Hf O O O Hf O Hf O O O O O O O O Hf Hf O O Hf O Gd O Gd O O Gd O O O C C C O O Gd C O O O O O", "tags": "0100011001001011101011011001110111101000011011110111000011000001101010102222111211211221221221212221112212222111221111111222111212112121212222111111111111111111111111", "positions_angstrom": [[2.609, 7.785, 8.232], [5.554, 7.419, 11.15], [5.663, 5.964, 8.449], [4.306, 8.141, 6.284], [8.296, 1.01, 6.121], [7.985, 8.389, 11.801], [6.794, 1.294, 13.403], [8.242, 5.737, 7.444], [5.286, 4.387, 8.383], [0.316, 4.389, 12.022], [10.488, 8.053, 6.398], [6.395, 3.799, 7.374], [2.806, 1.209, 12.007], [2.153, 3.563, 5.664], [5.086, 3.886, 9.903], [1.262, 9.826, 9.366], [2.59, 2.636, 12.792], [8.825, 5.439, 5.958], [1.288, 8.233, 9.043], [3.838, 4.085, 7.721], [4.83, 1.09, 10.214], [2.45, 3.365, 9.724], [0.274, 1.742, 5.954], [7.277, 5.876, 12.311], [5.223, 1.064, 12.909], [6.728, 1.001, 6.451], [0.624, 3.317, 6.198], [4.58, 8.12, 12.244], [7.72, 6.805, 9.765], [9.517, 10.275, 10.648], [6.477, 1.127, 8.079], [5.766, 0.225, 9.211], [1.257, 5.668, 12.32], [6.933, 10.059, 10.11], [2.933, 2.514, 14.333], [6.797, 8.0, 7.468], [0.878, 3.342, 9.356], [1.538, 8.068, 5.88], [9.853, 0.628, 8.148], [2.889, 5.972, 6.209], [6.051, 10.086, 6.027], [2.208, 6.573, 11.396], [0.495, 1.868, 9.9], [4.785, 4.361, 5.304], [4.169, 9.534, 11.588], [0.069, 4.333, 10.391], [4.253, 0.614, 11.655], [0.044, 0.378, 9.559], [9.567, 6.902, 5.66], [9.56, 4.515, 12.995], [8.07, 9.911, 11.251], [7.138, 7.09, 11.258], [9.976, 4.324, 5.628], [4.895, 9.647, 8.349], [7.15, 6.618, 8.261], [6.222, 2.207, 5.467], [5.257, 6.261, 16.901], [1.254, 7.48, 10.461], [7.487, 4.775, 5.195], [0.604, 3.731, 7.752], [3.409, 4.463, 6.187], [5.507, 8.925, 7.03], [6.265, 3.812, 5.753], [3.606, 4.145, 10.532], [3.142, 7.39, 12.417], [0.049, 7.833, 8.05], [1.741, 9.874, 18.996], [2.859, 7.511, 6.649], [3.637, 3.674, 12.075], [9.984, 9.557, 6.049], [7.787, 0.425, 12.489], [9.77, 0.587, 6.541], [8.581, 3.715, 23.085], [1.588, 8.966, 23.092], [6.831, 10.379, 23.57], [3.331, 1.32, 25.099], [5.206, 3.24, 16.613], [4.064, 9.977, 17.925], [1.579, 3.948, 20.728], [5.083, 2.467, 24.673], [3.406, 9.993, 21.394], [4.586, 6.418, 20.579], [3.336, 9.011, 25.05], [7.067, 1.402, 19.987], [6.754, 8.142, 20.884], [1.584, 6.244, 23.282], [6.834, 6.57, 25.094], [8.174, 10.346, 19.203], [6.833, 5.129, 23.569], [1.584, 3.716, 23.088], [-0.146, 4.903, 21.394], [5.086, 3.713, 23.086], [3.332, 10.379, 23.573], [5.213, 9.617, 16.435], [8.583, 8.964, 23.088], [6.61, 4.716, 17.077], [-0.166, 6.57, 25.096], [5.082, 0.992, 23.284], [6.833, 1.321, 25.095], [5.518, 4.553, 18.863], [7.795, 4.62, 13.696], [7.519, 2.472, 17.732], [8.582, 2.467, 24.67], [3.334, 3.762, 25.044], [-0.25, 10.14, 21.419], [1.585, 7.715, 24.674], [1.583, 0.994, 23.284], [-0.168, 1.322, 25.097], [3.335, 6.568, 25.095], [8.065, 5.539, 18.416], [4.331, 8.468, 19.151], [3.218, 4.676, 21.553], [-0.167, 10.381, 23.573], [3.333, 5.129, 23.568], [8.45, 9.167, 20.876], [8.311, 2.911, 20.228], [5.112, 4.413, 20.949], [9.113, 7.286, 17.985], [7.182, 5.698, 15.281], [1.604, 6.028, 19.146], [1.576, 2.003, 20.599], [5.084, 7.716, 24.67], [1.583, 2.467, 24.672], [-0.168, 9.012, 25.048], [4.887, 8.286, 21.082], [5.326, 2.496, 20.311], [5.632, 0.709, 18.555], [8.583, 0.991, 23.282], [1.586, 0.12, 20.909], [5.081, 8.964, 23.085], [4.445, 2.692, 18.421], [7.003, 0.157, 21.477], [5.084, 6.241, 23.28], [3.044, 3.873, 19.115], [6.831, 9.012, 25.045], [6.698, 0.87, 14.961], [6.833, 3.763, 25.046], [3.393, 1.295, 17.356], [-0.17, 3.763, 25.043], [-0.167, 5.131, 23.57], [8.584, 7.716, 24.673], [8.584, 6.243, 23.282], [7.9, 8.343, 16.832], [8.623, 4.77, 20.381], [5.312, 8.24, 13.643], [7.398, 0.018, 17.049], [8.205, 3.606, 15.978], [4.455, 1.498, 15.328], [1.068, 3.046, 12.498], [7.024, 2.886, 13.287], [3.839, 6.23, 18.56], [0.676, 9.444, 14.173], [0.19, 4.333, 18.968], [0.168, 8.783, 17.805], [8.332, 2.522, 16.684], [1.77, 9.762, 14.388], [0.651, 5.445, 18.507], [2.332, 8.799, 17.176], [9.194, 7.559, 19.882], [6.123, 7.677, 15.503], [1.368, 9.115, 17.969], [0.133, 6.005, 17.459], [2.88, 10.076, 14.614], [9.055, 1.536, 16.404], [6.93, 5.088, 21.412], [3.194, 5.705, 10.449]]}, "run_times": ["melt and quench of 2 cells with the learned potential PET-MAD, 64 runs (166 atoms): 3,452 to 7,091 s each on 4 vCPUs (AMD EPYC).", "r²SCAN relaxation in VASP, 126 runs (166 atoms): 1,033 to 8,499 s each on 16 vCPUs (AMD EPYC, Intel Xeon).", "HSE06 single point in VASP, 4 runs (166 atoms): 1,476 to 3,916 s each on 16 vCPUs (AMD EPYC)."]}